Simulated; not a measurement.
{"formula": "Cu2NiSnSe4", "space_group": "P1", "property": "effective masses", "method": {"name": "r²SCAN without spin–orbit coupling or phonons, as the bare bands' conductivity masses, averaged over each edge's carriers at 300 K", "program": "The DFT code and BoltzTraP2 26.3.1"}, "notes": ["A carrier's mass is the harmonic mean over directions.", "The distance to the next band is the least at one k-point, among the states within 0.1 eV of the edge.", "Spin–orbit coupling on its heavy atoms can change the masses markedly.", "The moments are held in their order, which a real crystal may have lost at 300 K. Another order, even of nearly the same energy, can halve or double a heavy mass.", "The remaining notes are on the crystal's structure and ground state.", "r²SCAN can choose the wrong magnetic order, or give one to a crystal that really has none."], "caution": "Some of these results are doubtful; see the notes after them.", "structure": {"cell": {"a": 5.675, "b": 6.835, "c": 10.575, "alpha": 77.96, "beta": 74.47, "gamma": 65.5}, "sites": [["Cu", "1a", 0, 0, 0], ["Cu", "1a", 0.006, 0.5003, 0.4993], ["Cu", "1a", 0.2303, 0.3767, 0.1244], ["Cu", "1a", 0.2791, 0.87, 0.6264], ["Ni", "1a", 0.7418, 0.1421, 0.384], ["Ni", "1a", 0.7688, 0.6067, 0.8678], ["Sn", "1a", 0.4959, 0.7532, 0.2496], ["Sn", "1a", 0.5097, 0.2438, 0.7523], ["Se", "1a", 0.0851, 0.0805, 0.1906], ["Se", "1a", 0.1204, 0.5809, 0.681], ["Se", "1a", 0.3667, 0.4174, 0.3112], ["Se", "1a", 0.3816, 0.909, 0.8228], ["Se", "1a", 0.6218, 0.3188, 0.9543], ["Se", "1a", 0.6446, 0.8227, 0.4428], ["Se", "1a", 0.8836, 0.6875, 0.0463], ["Se", "1a", 0.9127, 0.1759, 0.557]], "relaxed_in": "r²SCAN", "starting_structure": "a calculated one from the Materials Project"}, "values": {"electron_mass_mₑ": 4.0, "electron_masses_by_direction_mₑ": {"at 7° from the normal to the ac plane": 3.0, "at 7° from a": 4.2, "at 6° from the normal to the ab plane": 5.5}, "electron_density_of_states_mass_mₑ": 6.5, "effective_density_of_conduction_states_at_300_K_per_cm3": 4.2e+20, "distance_to_the_next_conduction_band_of_its_spin_eV": 0.01, "hole_mass_mₑ": 1.5, "hole_masses_by_direction_mₑ": {"at 9° from [110]": 0.8, "at 15° from the normal to the ab plane": 2.5, "at 17° from [1−10]": 2.9}, "hole_density_of_states_mass_mₑ": 2.5, "effective_density_of_valence_states_at_300_K_per_cm3": 9.6e+19, "distance_to_the_next_valence_band_of_its_spin_eV": 0.03}, "ground_state": {"method": "r²SCAN", "program": "dft", "energy_above_hull_meV_per_atom": 23, "magnetic_order": "antiferromagnetic"}, "notes_on_the_results": {"notes": ["HSE06 puts a band edge in another valley, so the masses may differ from these.", "The gap of these bands, 0.27 eV, is well under HSE06's, 1.05, but HSE06 can overstate the gaps of such compounds, so either may be the nearer.", "The real crystal may be a metal, without these band edges.", "The magnetic cell is twice as large as the crystal's primitive cell. That folds the bands, so the next band can be the same one, brought from another wavevector.", "The remaining notes are on the crystal's structure and ground state.", "The crystal's relaxation began in space group I-4 with 8 atoms in the primitive cell, and didn't keep that symmetry.", "Calculated moments can open a gap as narrow as this crystal's in one that is really a metal, as r²SCAN's do in TaSe₂, though a real gap may also be wider."], "on_the_method": {"known_error": "We have no test on magnets or on bands as narrow as its electrons', whose masses depend strongly on the functional, and whose real carriers often hop as small polarons."}}, "run_times": {"this_property": ["r²SCAN single point with band energies, 10 runs (32 atoms, 256 k-points, spin-polarised): from 5.6 min (bands at 144 k-points) to 24 min (bands at 160 k-points) on 16 vCPUs, summing to 2.2 h.", "BoltzTraP2, band interpolation and Boltzmann transport (32 atoms, 20 bands, 560 irreducible k-points): 12 s on 4 vCPUs (AMD EPYC).", "Together these used 35 vCPU-hours."]}}